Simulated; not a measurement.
{"formula": "GeSi3", "space_group": "P-4m2", "property": "surface energy and band edges", "of": {"face": "(1 0 0)", "termination": "half a plane of Si, with GeSi at 1.94 Å beneath it as cut"}, "method": {"name": "r²SCAN on a slab, with HSE06 for the band edges that are marked so", "program": "dft", "known_error": "In our tests on ten faces, ionisation energies were on average 0.4 eV off in HSE06 and 0.8 in r²SCAN, and up to 1.1 and 1.7 too low (MgO), and seven faces' affinities 0.3 and 0.4 eV off on average, and up to 0.9 and 1.2; the surface energy is untested."}, "notes": ["The band edges given are the crystal's own.", "Broken Ge–Si and Si–Si bonds may be left dangling, and a face that rebonds can have a far lower energy and other band edges.", "The surface stress is rough: in our test on one face of a metal, it went from 0.8 to 1.9 N/m with the mesh and the thickness.", "The cut leaves half of one plane on each side, and a face that ends in a whole plane can have very different values.", "The cut breaks 4.7 Ge–Si (2.39 Å) and 4.7 Si–Si (2.36 Å) bonds per nm², for the two new faces together.", "The slab is bare and stoichiometric. A learned potential (PET-OMat) chose its cut and starting positions, from which r²SCAN relaxed it, with its middle held. A reconstruction may have been missed."], "caution": "Some of these results are doubtful; see the notes after them.", "structure": {"cell": {"a": 3.885, "c": 5.493}, "sites": [["Ge", "1a", 0, 0, 0], ["Si", "1c", 0.5, 0.5, 0.5], ["Si", "2g", 0, 0.5, 0.2549]], "relaxed_in": "r²SCAN", "starting_structure": "an ordered model of a disordered alloy, made by putting other elements into a structure from the Materials Project or the Crystallography Open Database and relaxing it with the learned potential PET-OMat", "slab": {"atoms": 48, "thickness_A": 23.3, "surface_cell": {"a": 3.88, "b": 10.99, "gamma": 90.0}}}, "values": {"surface_energy_J_per_m2": 1.72, "ionisation_energy_eV": 5.24, "electron_affinity_eV": 4.69, "ionisation_energy_hse06_eV": 5.47, "electron_affinity_hse06_eV": 4.55, "work_function_eV": 5.2, "gap_at_face_eV": 0.0, "tensile_surface_stress_averaged_over_directions_N_per_m": -0.3, "outer_atoms_move_out_from_slab_middle_A": {"Si": {"least": -1.02, "greatest": -0.19}}}, "ground_state": {"method": "r²SCAN", "program": "dft", "energy_above_hull_meV_per_atom": 8, "magnetic_order": "none"}, "notes_on_the_results": {"notes": ["Relaxing forms new Si–Si bonds of 2.60 Å in place of severed ones.", "It moves Si atoms by up to 1.0 Å, so the values are of a face that has rearranged, and may no longer end as it was cut.", "The face has states of its own at the Fermi level. Moments or a larger reconstruction could open a gap and lower the energy.", "HSE06 was run on a mesh that is coarse for a slab with no gap, so its band edges are less sure.", "Another cut of this face gives 1.62 J/m², as the mean of its two sides.", "The remaining notes are on the crystal's structure and ground state.", "At its size, the gap in r²SCAN is typically 20 to 40% too narrow, by our tests, and can be under half the real one."]}, "run_times": {"this_property": ["The learned potential PET-OMat, first guess at the structure, which DFT may not use (4 atoms): 13 s on 4 vCPUs (AMD EPYC).", "The learned potential PET-OMat, screening and relaxations of candidate slabs, 3 runs (at most 128 atoms): from 33 s (1 face) to 3.6 min (12 faces) on 16 vCPUs (AMD EPYC), summing to 4.9 min.", "r²SCAN single point, 20 runs: from 11 s (8 atoms, 1,176 k-points) to 1.7 min (56 atoms, 70 k-points, cell with vacuum) on 16 vCPUs (AMD EPYC), summing to 11 min.", "r²SCAN single point, 12 runs: from 8 s (4 atoms, 432 k-points) to 45 s (8 atoms, 1,470 k-points) on 4 vCPUs (AMD EPYC), summing to 4.3 min.", "r²SCAN relaxation in a fixed cell, 13 runs (cell with vacuum): from 9 s (16 atoms, 30 k-points, 5 steps) to 84 s (48 atoms, 40 k-points, 8 steps) on 16 vCPUs (AMD EPYC), summing to 8.0 min.", "r²SCAN single point with band energies, 2 runs (cell with vacuum): 39 s (32 atoms, 32 k-points, bands at 26 k-points) and 60 s (56 atoms, 24 k-points, bands at 21 k-points) on 16 vCPUs (AMD EPYC).", "r²SCAN single point with band energies, 2 runs (4 atoms, bands at 1 k-point): 5 s (245 k-points) and 5 s (216 k-points) on 4 vCPUs (AMD EPYC).", "HSE06 single point with band energies (4 atoms, 245 k-points, bands at 4 k-points): 13 s on 16 vCPUs (AMD EPYC).", "HSE06 single point, 5 runs (cell with vacuum): from 2.5 min (16 atoms, 24 k-points) to 15 min (40 atoms, 10 k-points) on 16 vCPUs (AMD EPYC), summing to 30 min.", "Together these used 15 vCPU-hours.", "These runs were for 5 cuts of its faces together."]}}